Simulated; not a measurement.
{"formula": "Mg2Te2O7", "space_group": "Cm", "property": "point defect", "of": {"defect": "Cl on O's site", "site": ["O", "4b", 0.386, 0.1922, 0.6793]}, "method": {"name": "HSE06 supercell at one k-point, with the atoms held where r²SCAN left them after a search in PBEsol, and corrected for its size", "program": "VASP 6.6.1, with our DFT code for the band gap and the permittivities, and pydefect 0.10.1 for the correction"}, "notes": ["VASP then ran HSE06 on three of the defect's structures and on the perfect cell, with the atoms held. Those are the states that were stable in r²SCAN or might become so, and the hybrid hasn't tested any other charge. The valence-band top is the perfect cell's highest level, moved by r²SCAN's step from its k-point to the true top, and the gap of 4.5 eV is HSE06's by our DFT code. These values leave out spin–orbit coupling, which hardly changes the ground state's gap.", "Only the nearest neighbours are listed, so longer bonds may be left out.", "The remaining notes are on the crystal's structure and ground state.", "The gap in r²SCAN is typically 20 to 30% too narrow, by our tests."], "caution": "Some of these results are doubtful; see the notes after them.", "values": {"host_band_gap_eV": 4.49, "stable_charges": [1, -1], "transition_levels": [{"charges": "+1/-1", "above_valence_band_eV": 2.35, "below_conduction_band_eV": 2.14}]}, "structure": {"cell": {"a": 6.773, "b": 8.132, "c": 5.298, "beta": 96.07}, "sites": [["Mg", "4b", 0, 0.1984, 0], ["Te", "2a", 0.2654, 0, 0.567], ["Te", "2a", 0.7218, 0, 0.371], ["O", "2a", 0.0524, 0, 0.3054], ["O", "2a", 0.0801, 0, 0.8094], ["O", "2a", 0.4293, 0, 0.2801], ["O", "4b", 0.2349, 0.3285, 0.1356], ["O", "4b", 0.386, 0.1922, 0.6793]], "relaxed_in": "r²SCAN", "starting_structure": "a calculated one from the Alexandria database"}, "ground_state": {"method": "r²SCAN", "program": "our DFT code", "energy_above_hull_meV_per_atom": 59, "magnetic_order": "none"}, "notes_on_the_results": {"notes": ["Charges from +1 to −1 were calculated, in a supercell of 66 atoms whose images lie 9.7 Å apart. There, at one mean-value k-point, away from Γ, VASP relaxed 14 defect structures with PBEsol, and then, with r²SCAN, the best at each charge that the defect held. A relaxation stops, often at its first step in the second functional, once it is predicted to gain under 4 meV more in the first or 8 meV in the second, and that gain is counted. One that runs out of steps may have up to 50 meV left. The size correction (after Kumagai and Oba) uses a static permittivity of 6.9 to 15.8 by axis. Of three sites it is on the one that is lowest at a charge of +1, by 0.27 and 1.16 eV in PBEsol. Its other charges were started only there, and on another site its levels may differ. Of the five sites that O has, only three were calculated.", "As the Fermi level rises through the gap, the defect's charge goes from +1 to −1. (+1/−1) lies 2.35 eV above the valence-band top and 2.14 eV below the conduction-band bottom. It takes more than one electron at once (negative U), and there the charge 0 lies 0.22 eV higher.", "Counting from the valence-band top, the study from r²SCAN's energies, in the same gap, has (+1/−1) at 2.38 eV.", "At a charge of +1, it has 1 Te at 2.36 Å, 1 Mg at 2.44 Å and 2 O at 2.83 Å, where O had 1 Te at 1.83 Å, 1 Mg at 2.00 Å and 2 O at 2.67 to 2.88 Å, and lies 0.3 Å off the site. At a charge of −1, it has 1 Mg at 2.46 Å, 3 Te at 2.65 to 2.97 Å and 4 O at 2.72 to 2.99 Å, where O had 1 Te at 1.83 Å, 1 Mg at 2.00 Å and 1 O at 2.88 Å, and lies 1.4 Å off the site, and one O atom has moved 0.9 Å away from the defect's site.", "HSE06 often makes so wide a gap too narrow, by a few tenths of an eV or, in the widest, by over 2 eV, so levels may lie further from one edge or both than is given, and one just inside the true gap may be missed."], "on_the_method": {"known_error": "Twenty donors' levels were 0.13 eV from measured ones on average, but the eight deeper than 0.1 eV were 0.3 off and the worst 1.2."}}, "run_times": {"this_property": ["Our DFT code, r²SCAN single point (11 atoms, 75 k-points): 12 s on 4 vCPUs (Intel Xeon).", "Our DFT code, HSE06 single point with band energies (11 atoms, 42 k-points, bands at 1 k-point): 25 s on 16 vCPUs (AMD EPYC).", "Our DFT code, r²SCAN single point with band energies (11 atoms, 144 k-points, bands at 4 k-points): 15 s on 4 vCPUs (Intel Xeon).", "Our DFT code, r²SCAN DFPT Γ-point phonons, permittivity and Born charges with their ground state (11 atoms, 75 k-points, further k-points of its own for the field's response): 18 s on 16 vCPUs (AMD EPYC).", "pydefect, finite-size charge corrections, 15 runs: 2 to 3 s each on 4 vCPUs, summing to 32 s.", "Its runs, timed or not, include those on the perfect crystal, and the semilocal search for the defect's structures."]}}